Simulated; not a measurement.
{"formula": "MgZr3NiIr2Al2", "space_group": "Amm2", "property": "electric field gradients and quadrupole couplings", "method": {"name": "r²SCAN", "program": "our DFT code", "known_error": "These runs use's own PAW data, which differ from the ground state's."}, "notes": ["The gradients are for atoms at rest. Vzz is the tensor's principal value of largest size. A coupling is the size of eQVzz/h, for the isotope's tabulated quadrupole moment Q (Stone, IAEA, INDC(NDS)-0833, 2021). A site's number counts its element's sites in the structure's order.", "Spin–orbit coupling is left out, which can move the gradients at and beside Ir. In our tests it moved some heavy elements' by next to nothing, and Bi's in Bi₂Se₃ by over half."], "values": {"sites": {"Mg": {"Vzz_1e21_V_per_m2": 0.51, "asymmetry": 0.74, "isotope": "25Mg", "quadrupole_coupling_size_MHz": 2.47, "highest_NQR_line_MHz": 0.683}, "Zr1": {"Vzz_1e21_V_per_m2": 5.33, "asymmetry": 0.18, "isotope": "91Zr", "quadrupole_coupling_size_MHz": 22.7, "highest_NQR_line_MHz": 6.76}, "Zr2": {"Vzz_1e21_V_per_m2": 7.12, "asymmetry": 0.11, "isotope": "91Zr", "quadrupole_coupling_size_MHz": 30.3, "highest_NQR_line_MHz": 9.07}, "Ni": {"Vzz_1e21_V_per_m2": 2.52, "asymmetry": 0.49, "isotope": "61Ni", "quadrupole_coupling_size_MHz": 9.89, "highest_NQR_line_MHz": 5.14}, "Ir": {"Vzz_1e21_V_per_m2": 37.8, "asymmetry": 0.26, "Vzz_axis": "along a", "isotope": "191Ir", "quadrupole_coupling_size_MHz": 745, "highest_NQR_line_MHz": 377}, "Al": {"Vzz_1e21_V_per_m2": 0.81, "asymmetry": 0.36, "isotope": "27Al", "quadrupole_coupling_size_MHz": 2.86, "highest_NQR_line_MHz": 0.836}}}, "structure": {"cell": {"a": 3.482, "b": 12.393, "c": 7.194}, "sites": [["Mg", "2a", 0, 0, 0], ["Zr", "2b", 0.5, 0, 0.3545], ["Zr", "4e", 0.5, 0.2078, 0.9615], ["Ni", "2b", 0.5, 0, 0.7378], ["Ir", "4d", 0, 0.1694, 0.2604], ["Al", "4d", 0, 0.1229, 0.6343]], "relaxed_in": "r²SCAN", "starting_structure": "a calculated one from the Open Quantum Materials Database"}, "ground_state": {"method": "r²SCAN", "program": "our DFT code", "energy_above_hull_meV_per_atom": 28, "magnetic_order": "none"}, "notes_on_the_results": {"notes": ["By Löwdin's projections in our DFT code, Ir's d orbitals hold 8.07 electrons, and dxy + dx²−y² − (dxz + dyz)/2 − dz² is +0.02, with z along the axis of Vzz. These counts move charge from anions to cations, so they compare only between sites with like neighbours, and to about 0.03 electron. A positive imbalance makes Vzz more positive, but uneven p orbitals, which aren't counted, often outweigh it.", "The gradient at Ir is less sure than the known error says.", "The gradient at Ni is less sure than the known error says. In our repeats of gradients over 0.3 × 10²¹ V/m² that passed our other checks, our DFT code's and VASP's sizes differed by over a quarter at 17 of 48 sites of Ni, against 4% of the sites of most other elements.", "At Mg, Zr1, Zr2, Ni and Al, a coarser mesh of k-points may change the gradient by up to a quarter, or by 0.04 × 10²¹ V/m² where it is small."]}, "run_times": {"this_property": ["Our DFT code, r²SCAN single point with electric field gradients (9 atoms, 2,688 k-points): 4.6 min on 4 vCPUs (Intel Xeon).", "Our DFT code, r²SCAN single point with electric field gradients on a coarser k-mesh as a check (9 atoms, 1,248 k-points): 70 s on 4 vCPUs (Intel Xeon).", "Our DFT code, r²SCAN single point (9 atoms, 576 k-points): 45 s on 4 vCPUs (AMD EPYC).", "Together these used 26 vCPU-minutes."]}}